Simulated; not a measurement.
{"formula": "Fe2(PO4)3", "space_group": "R-3c", "property": "band gap", "method": {"name": "HSE06, without phonons or spin–orbit coupling", "program": "dft", "known_error": "In our tests on 44 magnetic insulators of 3d metals, HSE06 missed the measured gap, mostly an edge of absorption, by 0.7 eV on average, and was usually too wide."}, "notes": ["HSE06 can hold up moments and open a false gap in a compound that is really a metal, as many with one d electron or a mixed valence are.", "The remaining notes are on the crystal's structure and ground state.", "r²SCAN+U can choose the wrong magnetic order, or give one to a crystal that really has none."], "caution": "The crystal's structure or ground state is in some doubt; see the notes after the results.", "structure": {"cell": {"a": 8.688, "c": 22.51}, "sites": [["Fe", "12c", 0, 0, 0.1446], ["P", "18e", 0.2825, 0, 0.25], ["O", "36f", 0.0345, 0.2039, 0.905], ["O", "36f", 0.0341, 0.2015, 0.1948]], "relaxed_in": "r²SCAN+U (U = 2.5 eV on Fe)", "starting_structure": "a calculated one from the Alexandria database"}, "values": {"band_gap_eV": 0.39, "gap_type": "direct", "valence_top_at": "Γ", "conduction_bottom_at": "Γ", "least_direct_gap_eV": 0.39, "sizes_of_the_largest_moments_within_atomic_spheres_μB": {"Fe": 4.09, "O": 0.29}}, "ground_state": {"method": "r²SCAN+U", "program": "dft", "energy_above_hull_meV_per_atom": 184, "band_gap_eV": 0.0, "magnetic_order": "ferromagnetic"}, "notes_on_the_results": {"notes": ["Both edges belong to the minority spin.", "The remaining notes are on the crystal's structure and ground state.", "The Fe ions lie on a symmetry axis and, by a rough count from the net moment, may have their d level partly filled, and no run started from a Jahn–Teller distortion that alternates from ion to ion. So r²SCAN+U could have missed a gap that needs such a distortion, or an order of the orbitals or charges.", "The crystal comes out as a metal with its U, which suits insulators: a U favours moments, and an order of charges or orbitals that would open a gap can be missed."]}, "run_times": {"this_property": ["HSE06 single point with band energies, 2 runs (34 atoms, 3×3×3 k-mesh, spin-polarised): 1.8 min (bands at 3 k-points) and 2.2 min (bands at 5 k-points) on 16 vCPUs (AMD EPYC).", "HSE06 single point with band energies (34 atoms, 3×3×3 k-mesh, bands at 5 k-points, spin-polarised): 92 s on 32 vCPUs (AMD EPYC).", "PBEsol+U single point, 2 runs (34 atoms, 9 k-points, spin-polarised): 14 s each on 4 vCPUs.", "PBEsol+U search for the lowest filling of the orbitals (34 atoms, 9 k-points, spin-polarised, light settings): 61 s on 4 vCPUs (AMD EPYC).", "Together these used 2.0 vCPU-hours."]}}